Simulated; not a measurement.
{"formula": "MgHfPt2", "space_group": "P4/mmm", "property": "Bader charges", "method": {"name": "r²SCAN, with Bader's analysis of the density", "program": "our DFT code", "known_error": "In our tests on over 100 crystals, our DFT code's and VASP's mean charges of an element differed by 0.01 e in the median, and by about 0.3 e at most, in perchlorates, where our DFT code's match a calculation with all the electrons."}, "notes": ["A Bader charge is not an oxidation state: in a salt it's usually smaller, and in an alloy it also counts how the atoms share the space.", "Our own script averages the atoms' charges, and gives any maximum of the density on a bond between two like atoms of a non-metal or metalloid to those atoms.", "Electrons between the atoms, as in an electride, count as an atom's unless the density has a maximum there.", "The values leave out spin–orbit coupling."], "caution": "The crystal's structure or ground state is in some doubt; see the notes after the results.", "values": {"mean_charges_e": {"Mg": 1.61, "Hf": 1.91, "Pt": -1.76}, "mean_basin_volumes_Å3": {"Mg": 5.6, "Hf": 12.1, "Pt": 25.8}}, "structure": {"cell": {"a": 3.271, "c": 6.469}, "sites": [["Mg", "1a", 0, 0, 0], ["Hf", "1b", 0, 0, 0.5], ["Pt", "2h", 0.5, 0.5, 0.256]], "relaxed_in": "r²SCAN", "starting_structure": "a guess, made by putting other elements into a known structure and scaling its cell"}, "ground_state": {"method": "r²SCAN", "program": "our DFT code", "energy_above_hull_meV_per_atom": 43, "magnetic_order": "none"}, "notes_on_the_results": {"notes": ["The remaining notes are on the crystal's structure and ground state.", "The crystal's relaxation moved far from the starting structure.", "Another structure of this formula, one from the Materials Project in space group Fm-3m, lies 33 meV per atom below the crystal."]}, "run_times": {"this_property": ["Our DFT code, r²SCAN single point with Bader charges (4 atoms, 3,072 k-points): 27 s on 4 vCPUs (Intel Xeon)."]}}